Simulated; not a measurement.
{"formula": "C9H7ClO2", "space_group": "P2_1/c", "property": "effective masses", "method": {"name": "r²SCAN+rVV10 without spin–orbit coupling or phonons, as the bare bands' conductivity masses, averaged over each edge's carriers at 300 K", "program": "The DFT code and BoltzTraP2 26.3.1"}, "notes": ["A carrier's mass is the harmonic mean over directions.", "The distance to the next band is the least at one k-point, among the states within 0.1 eV of the edge.", "Coordinates of k are in the reciprocal axes of the conventional cell.", "The remaining notes are on the crystal's structure and ground state.", "In a crystal of molecules, the gap in r²SCAN+rVV10 was typically 35 to 45% narrower than by G₀W₀ in our tests."], "caution": "Some of these results are doubtful; see the notes after them.", "values": {"electron_mass_mₑ": 9.3, "electron_masses_by_direction_mₑ": {"at 5° from c": 6.8, "along b": 6.9, "at 5° from the normal to the bc plane": 32}, "electron_density_of_states_mass_mₑ": 11, "effective_density_of_conduction_states_at_300_K_per_cm3": 9e+20, "conduction_bottom_at": "near k = (0, 0.35, 0)", "distance_to_the_next_conduction_band_eV": 0.0, "hole_mass_mₑ": 8.7, "hole_masses_by_direction_mₑ": {"along b": 6.0, "at 12° from [101]": 7.1, "at 27° from [10−1]": 29}, "hole_density_of_states_mass_mₑ": 8.3, "effective_density_of_valence_states_at_300_K_per_cm3": 6e+20, "valence_top_at": "zone-boundary point k = (0.5, 0, 0)", "distance_to_the_next_valence_band_eV": 0.0}, "structure": {"cell": {"a": 5.566, "b": 11.186, "c": 11.699, "beta": 99.58}, "sites": [["C", "4e", 0.0303, 0.1778, 0.2225], ["C", "4e", 0.047, 0.185, 0.3576], ["C", "4e", 0.1489, 0.0501, 0.2346], ["C", "4e", 0.1655, 0.0575, 0.3693], ["C", "4e", 0.2896, 0.2323, 0.2343], ["C", "4e", 0.3055, 0.2413, 0.3705], ["C", "4e", 0.3901, 0.1498, 0.9354], ["C", "4e", 0.4091, 0.1067, 0.2456], ["C", "4e", 0.4258, 0.1142, 0.3801], ["H", "4e", 0.094, 0.7193, 0.0973], ["H", "4e", 0.0856, 0.526, 0.6803], ["H", "4e", 0.1231, 0.7061, 0.342], ["H", "4e", 0.1143, 0.514, 0.9236], ["H", "4e", 0.3262, 0.553, 0.5161], ["H", "4e", 0.4145, 0.5916, 0.0568], ["H", "4e", 0.4457, 0.5772, 0.2995], ["O", "4e", 0.2484, 0.0773, 0.9676], ["O", "4e", 0.3722, 0.6349, 0.5495], ["Cl", "4e", 0.3733, 0.1505, 0.6483]], "relaxed_in": "r²SCAN+rVV10", "starting_structure": "a measured one from the Crystallography Open Database"}, "ground_state": {"method": "r²SCAN+rVV10", "program": "dft", "energy_above_hull_meV_per_atom": 480, "magnetic_order": "none"}, "notes_on_the_results": {"notes": ["HSE06 puts the valence top near k = (0.38, 0, 0.2), so the holes' masses may differ from these.", "The remaining notes are on the crystal's structure and ground state.", "Its volume ends 6% smaller than in the measured structure from which it began. The calculation leaves out thermal and zero-point expansion."], "on_the_method": {"known_error": "We have no test on crystals of molecules or on bands as narrow as its electrons' and holes', whose masses depend strongly on the functional, and whose real carriers often hop as small polarons."}}, "run_times": {"this_property": ["r²SCAN+rVV10 single point with band energies, 6 runs (76 atoms, 16 k-points): from 15 s (bands at 2 k-points) to 2.9 min (bands at 320 k-points) on 16 vCPUs, summing to 8.6 min.", "BoltzTraP2, band interpolation and Boltzmann transport (76 atoms, 16 bands, 427 irreducible k-points): 6 s on 4 vCPUs (AMD EPYC).", "Together these used 2.3 vCPU-hours."]}}